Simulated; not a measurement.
{"material": "MoB on Si(110)", "family": "metallic compounds on silicon and germanium", "design": {"semiconductor": "Si", "face": "(110)", "contact": "MoB"}, "name": "MoB on Si(110)", "semiconductor": "Si", "semiconductor_face": "(110)", "contact": "MoB", "contact_structure": "relaxed from COD 9008953", "contact_space_group": "I4_1/amd", "spin": "none, so any magnetic order is left out", "terminating_element": null, "segregated_element": null, "method": "Periodic cells of alternating semiconductor and contact, each with two interfaces and its own orientation of the contact, which takes the strain. The learned potential PET-MAD chose each cell's endings and arrangement. Our DFT code then relaxed all but the semiconductor's middle in r²SCAN (PAW, 480 eV). A barrier joins r²SCAN's Fermi level to the bulk's HSE06 band edges through the electrostatic potential in that middle, with spin–orbit coupling in the valence edge. It and the interface energy are means of the cell's two interfaces. The interface energy is against the bulk semiconductor and the strained contact, whose strain energy is the learned potential's, at the chemical potentials given, which are in the middle of any range that is left free, and against the pure element for any added atoms. That with no reservoir has each cell at the potentials that favour it least, of those that the two crystals allow. A relaxation has settled once its forces are under 0.12 eV/Å and the next step promises under 0.03 eV, or once they are under 0.35 eV/Å and two steps have gained under 0.03 eV.", "check_against_measurements": {"summary": "This method failed its comparison with measurements on such contacts. Against published barriers of 12 compound contacts on Si and Ge, half of them sputtered nitrides and most with one reading, it was 0.30 eV off (root mean square). The difference between two contacts was 0.36 eV off, which is worse than the 0.26 eV of predicting none, and had the right sign in only 7 of 18 pairs that differ by 0.2 eV or more. Three of the nitrides, including the worst miss, had an amorphous layer at the interface, which the calculation lacks, but it fails without them too. SiGe and interface energies are unchecked. So these values are this method's, and aren't known to be a real contact's.", "properties": {}}, "notes": ["every interface is clean and at 0 K; the search lets the outer 3 to 4 Å of each crystal mix, which for a reactive metal can take up most or all of the contact, as that may be only 11 Å thick", "the search is short and can miss the lowest arrangement, and the barriers have no image lowering or band bending", "the k-mesh is shifted to leave out the zone's centre, so states at a band's very edge aren't sampled; a negative barrier means that the Fermi level lies in the band, and its size is rough", "VASP supplied the band edges' small steps from the k-mesh to the true extrema, and the spin–orbit shift"], "electron_barrier_eV": 0.48, "hole_barrier_eV": 0.64, "hse06_band_gap_eV": 1.12, "interface_energy_J_per_m2": 1.31, "interface_energy_with_no_reservoir_J_per_m2": 1.31, "values_are": "means over the cells", "cells_without_a_result": 0, "barrier_standard_error_eV": 0.1, "barrier_standard_error_is": "from the 0.14 eV by which such a contact's cells usually scatter", "chemical_potentials_against_the_elements_eV": {"Si": 0.0, "Mo": -0.53, "B": -0.53}, "cells": [{"contact_face": "(001)", "contact_strains_percent": [0.8, -5.0], "area_angstrom2": 83.7, "formula": "B54Mo54Si106", "electron_barrier_eV": 0.41, "hole_barrier_eV": 0.71, "interface_energy_J_per_m2": 1.35, "k_mesh": [4, 4, 1], "largest_force_eV_per_angstrom": 0.072, "relaxation_settled": true, "thickest_mixed_layer_angstrom": 0.0, "contact_atoms": 108, "contact_atoms_over_3.6_angstrom_from_the_semiconductors": 64, "structure_from_the_learned_potential": {"lattice_angstrom": [[7.693, 5.44, 0.0], [-7.693, 5.44, 0.0], [0.408, -2.128, 37.855]], "species": ["Mo", "Mo", "Mo", "Mo", "Mo", "Mo", "Mo", "Mo", "Mo", "B", "B", "B", "B", "B", "B", "B", "B", "B", "B", "B", "B", "B", "B", "B", "B", "B", "B", "Mo", "Mo", "Mo", "Mo", "Mo", "Mo", "Mo", "Mo", "Mo", "Si", "Si", "Si", "Si", "Si", "Si", "Si", "Si", "Si", "Si", "Si", "Si", "Si", "Si", "Si", "Si", "Si", "Si", "Si", "Si", "Si", "Si", "Si", "Si", "Si", "Si", "Si", "Si", "Si", "Si", "Si", "Si", "Si", "Si", "Si", "Si", "Si", "Si", "Si", "Si", "Si", "Si", "Si", "Si", "Si", "Si", "Si", "Si", "Si", "Si", "Si", "Si", "Si", "Si", "Si", "Si", "Si", "Si", "Si", "Si", "Si", "Si", "Si", "Si", "Si", "Si", "Si", "Si", "Si", "Si", "Si", "Si", "Si", "Si", "Si", "Si", "Si", "Si", "Si", "Si", "Si", "Si", "Si", "Si", "Si", "Si", "Si", "Si", "Si", "Si", "Si", "Si", "Si", "Si", "Si", "Si", "Si", "Si", "Si", "Si", "Si", "Si", "Si", "Si", "Si", "Si", "Mo", "Mo", "Mo", "Mo", "Mo", "Mo", "Mo", "Mo", "Mo", "B", "B", "B", "B", "B", "B", "B", "B", "B", "B", "B", "B", "B", "B", "B", "B", "B", "B", "Mo", "Mo", "Mo", "Mo", "Mo", "Mo", "Mo", "Mo", "Mo", "Mo", "Mo", "Mo", "Mo", "Mo", "Mo", "Mo", "Mo", "Mo", "B", "B", "B", "B", "B", "B", "B", "B", "B", "B", "B", "B", "B", "B", "B", "B", "B", "B", "Mo", "Mo", "Mo", "Mo", "Mo", "Mo", "Mo", "Mo", "Mo"], "cartesian_positions_angstrom": [[3.316, 6.732, -15.843], [-5.221, 5.519, -15.844], [-0.102, 1.897, -15.842], [5.89, 4.914, -15.842], [-0.953, 6.125, -15.84], [0.763, 8.552, -15.837], [1.6, 4.309, -15.836], [-2.668, 3.699, -15.837], [-3.506, 7.942, -15.837], [-3.078, 5.812, -15.126], [1.172, 6.436, -15.125], [3.745, 4.608, -15.122], [2.042, 2.202, -15.122], [-0.541, 4.005, -15.119], [-1.365, 8.243, -15.119], [2.894, 8.844, -15.112], [-7.356, 5.224, -15.114], [5.449, 7.025, -15.114], [-2.214, 7.023, -14.147], [0.305, 5.226, -14.146], [4.592, 5.812, -14.143], [1.192, 0.997, -14.142], [2.031, 7.645, -14.138], [-3.939, 4.604, -14.137], [-1.4, 2.791, -14.134], [-0.508, 9.458, -14.132], [2.892, 3.405, -14.115], [-4.33, 6.722, -13.374], [2.419, 5.531, -13.372], [6.736, 6.128, -13.347], [5.069, 3.704, -13.332], [0.713, 3.111, -13.331], [-1.818, 4.897, -13.316], [-0.092, 7.357, -13.317], [-6.064, 4.335, -13.304], [4.154, 7.92, -13.303], [1.289, 1.105, -11.885], [4.503, 5.709, -11.886], [-2.194, 7.069, -11.865], [0.29, 5.184, -11.864], [2.895, 3.407, -11.873], [2.024, 7.648, -11.822], [-3.929, 4.606, -11.821], [-1.455, 2.661, -11.745], [-0.447, 9.589, -11.747], [-1.995, 6.689, -9.569], [0.089, 5.566, -9.568], [3.998, 5.735, -9.58], [-5.908, 6.514, -9.581], [1.991, 6.956, -9.56], [-3.898, 5.299, -9.56], [-1.735, 1.577, -9.534], [-0.171, 10.667, -9.535], [1.923, 2.705, -7.82], [3.86, 4.104, -7.822], [-1.984, 8.114, -7.701], [0.076, 4.137, -7.702], [1.923, 8.205, -7.614], [-3.829, 4.045, -7.616], [-1.835, 2.811, -7.597], [-0.072, 9.437, -7.596], [1.944, 6.789, -5.75], [-1.938, 6.785, -5.761], [-1.916, 1.353, -5.758], [1.928, 1.393, -5.814], [-3.859, 5.455, -5.748], [0.001, 0.012, -5.756], [0.021, 5.459, -5.759], [3.851, 5.412, -5.813], [-3.846, 4.08, -3.846], [0.0, 9.519, -3.846], [0.0, 4.08, -3.846], [3.846, 4.08, -3.846], [-1.923, 8.159, -3.846], [1.923, 2.72, -3.846], [1.923, 8.159, -3.846], [-1.923, 2.72, -3.846], [-1.923, 6.8, -1.923], [1.923, 1.36, -1.923], [1.923, 6.8, -1.923], [-1.923, 1.36, -1.923], [-7.693, 5.44, -1.923], [3.846, 5.44, -1.923], [-3.846, 5.44, -1.923], [0.0, 5.44, -1.923], [0.0, 9.519, 0.0], [3.846, 4.08, 0.0], [-3.846, 4.08, 0.0], [0.0, 4.08, 0.0], [1.923, 2.72, 0.0], [-1.923, 2.72, 0.0], [-1.923, 8.159, 0.0], [1.923, 8.159, 0.0], [1.923, 1.36, 1.923], [-1.923, 1.36, 1.923], [-1.923, 6.8, 1.923], [1.923, 6.8, 1.923], [3.846, 5.44, 1.923], [0.0, 5.44, 1.923], [-7.693, 5.44, 1.923], [-3.846, 5.44, 1.923], [3.846, 4.08, 3.846], [0.0, 4.08, 3.846], [0.0, 9.519, 3.846], [-3.846, 4.08, 3.846], [-1.923, 2.72, 3.846], [1.923, 8.159, 3.846], [1.923, 2.72, 3.846], [-1.923, 8.159, 3.846], [-1.945, 1.341, 5.761], [1.919, 6.827, 5.814], [1.936, 1.345, 5.75], [-1.924, 6.788, 5.756], [-0.008, 5.446, 5.759], [-3.85, 5.407, 5.815], [3.826, 5.45, 5.751], [0.015, 0.015, 5.762], [-0.088, 3.987, 7.598], [-1.848, 8.242, 7.598], [3.849, 4.034, 7.617], [1.907, 2.757, 7.617], [0.063, 9.566, 7.702], [-2.0, 2.664, 7.704], [-3.847, 4.095, 7.822], [1.91, 8.135, 7.824], [-0.189, 5.218, 9.538], [-1.75, 7.007, 9.536], [3.78, 5.283, 9.563], [1.974, 1.502, 9.56], [-3.709, 5.727, 9.58], [1.771, 6.499, 9.58], [0.072, 0.111, 9.572], [5.682, 6.674, 9.571], [-1.476, 8.088, 11.748], [-0.466, 4.139, 11.748], [2.005, 2.195, 11.823], [3.744, 4.593, 11.824], [-4.818, 3.398, 11.87], [0.271, 10.605, 11.868], [-2.214, 1.62, 11.867], [-3.212, 5.694, 11.886], [1.268, 6.534, 11.886], [-3.557, 7.909, 13.306], [1.607, 4.325, 13.307], [-0.112, 1.905, 13.319], [5.855, 4.887, 13.32], [0.696, 8.539, 13.337], [-2.646, 3.694, 13.338], [-0.975, 6.117, 13.35], [-5.291, 5.519, 13.376], [3.341, 6.713, 13.376], [2.873, 8.834, 14.121], [-0.528, 4.007, 14.133], [-1.419, 8.22, 14.135], [3.733, 4.593, 14.138], [2.011, 2.194, 14.139], [-3.121, 5.802, 14.145], [1.171, 6.426, 14.145], [-2.234, 1.572, 14.148], [0.286, 10.654, 14.149], [0.316, 5.212, 15.118], [-2.265, 7.014, 15.118], [2.872, 3.393, 15.115], [-1.387, 2.792, 15.121], [-0.562, 9.434, 15.123], [2.02, 7.63, 15.127], [-3.969, 4.598, 15.128], [4.593, 5.802, 15.127], [1.151, 0.985, 15.128], [-3.527, 2.491, 15.84], [1.579, 9.738, 15.84], [5.003, 3.688, 15.839], [0.741, 3.1, 15.838], [6.719, 6.114, 15.841], [-1.825, 4.903, 15.845], [-0.124, 7.325, 15.845], [2.45, 5.507, 15.845], [-4.399, 6.721, 15.846], [0.31, 5.208, 17.686], [2.019, 7.626, 17.682], [-3.967, 4.604, 17.683], [2.872, 3.394, 17.689], [4.583, 5.81, 17.686], [-1.398, 2.79, 17.686], [-2.258, 7.02, 17.687], [-0.55, 9.438, 17.686], [1.162, 0.978, 17.687], [2.445, 5.509, 18.411], [4.156, 7.927, 18.41], [-1.829, 4.904, 18.412], [5.007, 3.694, 18.413], [6.718, 6.112, 18.411], [0.736, 3.092, 18.412], [-0.119, 7.322, 18.412], [1.59, 9.74, 18.412], [-4.394, 6.716, 18.415], [1.166, 6.416, 19.446], [2.874, 8.833, 19.445], [-3.109, 5.81, 19.447], [3.728, 4.601, 19.448], [5.438, 7.018, 19.446], [-0.545, 3.998, 19.448], [-1.401, 8.227, 19.447], [0.31, 10.645, 19.447], [2.018, 2.183, 19.449], [1.592, 4.301, 20.172], [3.302, 6.718, 20.169], [-2.681, 3.694, 20.171], [-3.537, 7.926, 20.177], [5.865, 4.903, 20.172], [-0.12, 1.882, 20.172], [-0.969, 6.113, 20.172], [0.739, 8.531, 20.171], [-5.245, 5.508, 20.176]]}, "structure_relaxed_in_r2scan": {"lattice_angstrom": [[7.693, 5.44, 0.0], [-7.693, 5.44, 0.0], [0.41, -2.121, 37.832]], "species": ["Mo", "Mo", "Mo", "Mo", "Mo", "Mo", "Mo", "Mo", "Mo", "B", "B", "B", "B", "B", "B", "B", "B", "B", "B", "B", "B", "B", "B", "B", "B", "B", "B", "Mo", "Mo", "Mo", "Mo", "Mo", "Mo", "Mo", "Mo", "Mo", "Si", "Si", "Si", "Si", "Si", "Si", "Si", "Si", "Si", "Si", "Si", "Si", "Si", "Si", "Si", "Si", "Si", "Si", "Si", "Si", "Si", "Si", "Si", "Si", "Si", "Si", "Si", "Si", "Si", "Si", "Si", "Si", "Si", "Si", "Si", "Si", "Si", "Si", "Si", "Si", "Si", "Si", "Si", "Si", "Si", "Si", "Si", "Si", "Si", "Si", "Si", "Si", "Si", "Si", "Si", "Si", "Si", "Si", "Si", "Si", "Si", "Si", "Si", "Si", "Si", "Si", "Si", "Si", "Si", "Si", "Si", "Si", "Si", "Si", "Si", "Si", "Si", "Si", "Si", "Si", "Si", "Si", "Si", "Si", "Si", "Si", "Si", "Si", "Si", "Si", "Si", "Si", "Si", "Si", "Si", "Si", "Si", "Si", "Si", "Si", "Si", "Si", "Si", "Si", "Si", "Si", "Mo", "Mo", "Mo", "Mo", "Mo", "Mo", "Mo", "Mo", "Mo", "B", "B", "B", "B", "B", "B", "B", "B", "B", "B", "B", "B", "B", "B", "B", "B", "B", "B", "Mo", "Mo", "Mo", "Mo", "Mo", "Mo", "Mo", "Mo", "Mo", "Mo", "Mo", "Mo", "Mo", "Mo", "Mo", "Mo", "Mo", "Mo", "B", "B", "B", "B", "B", "B", "B", "B", "B", "B", "B", "B", "B", "B", "B", "B", "B", "B", "Mo", "Mo", "Mo", "Mo", "Mo", "Mo", "Mo", "Mo", "Mo"], "cartesian_positions_angstrom": [[3.315, 6.733, -15.857], [-5.224, 5.511, -15.859], [-0.104, 1.893, -15.857], [5.887, 4.911, -15.859], [-0.955, 6.121, -15.862], [0.758, 8.54, -15.856], [1.6, 4.311, -15.857], [-2.667, 3.703, -15.856], [-3.51, 7.932, -15.858], [-3.078, 5.806, -15.125], [1.17, 6.436, -15.126], [3.741, 4.606, -15.134], [2.042, 2.198, -15.134], [-0.544, 4.007, -15.126], [-1.366, 8.236, -15.127], [2.892, 8.841, -15.117], [-7.362, 5.214, -15.126], [5.453, 7.029, -15.125], [-2.216, 7.018, -14.142], [0.307, 5.225, -14.139], [4.598, 5.818, -14.15], [1.186, 0.986, -14.151], [2.036, 7.634, -14.125], [-3.945, 4.608, -14.126], [-1.392, 2.792, -14.125], [-0.518, 9.451, -14.127], [2.891, 3.402, -14.124], [-4.342, 6.726, -13.378], [2.434, 5.517, -13.373], [6.738, 6.12, -13.334], [5.049, 3.702, -13.356], [0.734, 3.101, -13.354], [-1.811, 4.891, -13.311], [-0.099, 7.352, -13.312], [-6.075, 4.327, -13.311], [4.166, 7.918, -13.31], [1.301, 1.132, -11.868], [4.492, 5.673, -11.869], [-2.25, 7.147, -11.838], [0.34, 5.098, -11.837], [2.894, 3.4, -11.64], [2.045, 7.685, -11.806], [-3.96, 4.56, -11.806], [-1.428, 2.687, -11.729], [-0.482, 9.552, -11.729], [-1.992, 6.693, -9.56], [0.078, 5.547, -9.56], [3.992, 5.708, -9.579], [-5.904, 6.531, -9.577], [1.985, 6.94, -9.56], [-3.898, 5.3, -9.559], [-1.736, 1.581, -9.552], [-0.176, 10.657, -9.551], [1.919, 2.699, -7.809], [3.86, 4.1, -7.81], [-1.982, 8.115, -7.684], [0.067, 4.122, -7.684], [1.917, 8.202, -7.618], [-3.832, 4.035, -7.618], [-1.842, 2.798, -7.599], [-0.072, 9.44, -7.598], [1.94, 6.79, -5.75], [-1.939, 6.778, -5.757], [-1.921, 1.347, -5.755], [1.929, 1.387, -5.811], [-3.857, 5.449, -5.751], [0.001, 0.012, -5.756], [0.022, 5.46, -5.758], [3.845, 5.411, -5.812], [-3.846, 4.08, -3.846], [0.0, 9.519, -3.846], [0.0, 4.08, -3.846], [3.846, 4.08, -3.846], [-1.923, 8.159, -3.846], [1.923, 2.72, -3.846], [1.923, 8.159, -3.846], [-1.923, 2.72, -3.846], [-1.923, 6.8, -1.923], [1.923, 1.36, -1.923], [1.923, 6.8, -1.923], [-1.923, 1.36, -1.923], [-7.693, 5.44, -1.923], [3.846, 5.44, -1.923], [-3.846, 5.44, -1.923], [0.0, 5.44, -1.923], [0.0, 9.519, 0.0], [3.846, 4.08, 0.0], [-3.846, 4.08, 0.0], [0.0, 4.08, 0.0], [1.923, 2.72, 0.0], [-1.923, 2.72, 0.0], [-1.923, 8.159, 0.0], [1.923, 8.159, 0.0], [1.923, 1.36, 1.923], [-1.923, 1.36, 1.923], [-1.923, 6.8, 1.923], [1.923, 6.8, 1.923], [3.846, 5.44, 1.923], [0.0, 5.44, 1.923], [-7.693, 5.44, 1.923], [-3.846, 5.44, 1.923], [3.846, 4.08, 3.846], [0.0, 4.08, 3.846], [0.0, 9.519, 3.846], [-3.846, 4.08, 3.846], [-1.923, 2.72, 3.846], [1.923, 8.159, 3.846], [1.923, 2.72, 3.846], [-1.923, 8.159, 3.846], [-1.945, 1.34, 5.758], [1.924, 6.828, 5.812], [1.933, 1.351, 5.752], [-1.925, 6.788, 5.756], [-0.003, 5.452, 5.755], [-3.853, 5.412, 5.811], [3.83, 5.449, 5.751], [0.016, 0.021, 5.757], [-0.082, 4.002, 7.599], [-1.852, 8.239, 7.599], [3.852, 4.037, 7.62], [1.907, 2.764, 7.62], [0.058, 9.563, 7.685], [-1.992, 2.677, 7.685], [-3.843, 4.101, 7.81], [1.909, 8.139, 7.81], [-0.189, 5.218, 9.553], [-1.749, 7.022, 9.552], [3.782, 5.298, 9.562], [1.973, 1.5, 9.56], [-3.713, 5.709, 9.578], [1.776, 6.532, 9.581], [0.067, 0.106, 9.562], [5.689, 6.691, 9.561], [-1.444, 8.126, 11.732], [-0.497, 4.112, 11.731], [2.034, 2.238, 11.809], [3.723, 4.553, 11.808], [-4.821, 3.396, 11.642], [0.324, 10.53, 11.839], [-2.265, 1.701, 11.839], [-3.227, 5.666, 11.87], [1.275, 6.566, 11.872], [-3.543, 7.911, 13.314], [1.601, 4.32, 13.312], [-0.115, 1.907, 13.314], [5.866, 4.885, 13.314], [0.718, 8.536, 13.359], [-2.66, 3.697, 13.356], [-0.971, 6.117, 13.336], [-5.276, 5.512, 13.38], [3.333, 6.72, 13.375], [2.876, 8.835, 14.127], [-0.534, 4.006, 14.127], [-1.409, 8.226, 14.13], [3.731, 4.603, 14.127], [2.019, 2.19, 14.128], [-3.112, 5.812, 14.153], [1.169, 6.42, 14.152], [-2.233, 1.573, 14.142], [0.29, 10.66, 14.144], [0.313, 5.209, 15.128], [-2.257, 7.023, 15.128], [2.875, 3.396, 15.119], [-1.382, 2.79, 15.128], [-0.561, 9.442, 15.13], [2.026, 7.632, 15.136], [-3.968, 4.6, 15.136], [4.596, 5.802, 15.128], [1.152, 0.992, 15.128], [-3.527, 2.487, 15.86], [1.584, 9.746, 15.86], [5.008, 3.697, 15.858], [0.741, 3.095, 15.858], [6.721, 6.117, 15.865], [-1.823, 4.905, 15.86], [-0.121, 7.326, 15.862], [2.452, 5.505, 15.86], [-4.395, 6.727, 15.861], [0.31, 5.208, 17.672], [2.018, 7.627, 17.676], [-3.965, 4.605, 17.674], [2.877, 3.396, 17.672], [4.584, 5.815, 17.678], [-1.395, 2.788, 17.674], [-2.255, 7.025, 17.671], [-0.547, 9.443, 17.674], [1.166, 0.976, 17.676], [2.446, 5.512, 18.399], [4.156, 7.929, 18.401], [-1.827, 4.905, 18.398], [5.011, 3.699, 18.403], [6.72, 6.116, 18.4], [0.738, 3.094, 18.4], [-0.116, 7.326, 18.4], [1.593, 9.74, 18.402], [-4.39, 6.72, 18.398], [1.165, 6.417, 19.433], [2.873, 8.836, 19.438], [-3.109, 5.816, 19.433], [3.73, 4.605, 19.437], [5.438, 7.022, 19.436], [-0.544, 4.001, 19.436], [-1.4, 8.23, 19.436], [0.311, 10.651, 19.438], [2.021, 2.187, 19.435], [1.592, 4.301, 20.158], [3.299, 6.721, 20.164], [-2.682, 3.7, 20.159], [-3.535, 7.929, 20.16], [5.866, 4.908, 20.164], [-0.121, 1.889, 20.162], [-0.97, 6.113, 20.161], [0.738, 8.531, 20.165], [-5.244, 5.512, 20.161]]}}, {"contact_face": "(001)", "contact_strains_percent": [0.8, -5.0], "area_angstrom2": 83.7, "formula": "B54Mo54Si108", "electron_barrier_eV": 0.56, "hole_barrier_eV": 0.56, "interface_energy_J_per_m2": 1.27, "k_mesh": [4, 2, 1], "largest_force_eV_per_angstrom": 0.045, "relaxation_settled": true, "thickest_mixed_layer_angstrom": 0.0, "contact_atoms": 108, "contact_atoms_over_3.6_angstrom_from_the_semiconductors": 64, "structure_from_the_learned_potential": {"lattice_angstrom": [[3.846, 5.44, 0.0], [-11.539, 5.44, 0.0], [-4.118, 3.75, 38.436]], "species": ["Mo", "Mo", "Mo", "Mo", "Mo", "Mo", "Mo", "Mo", "Mo", "B", "B", "B", "B", "B", "B", "B", "B", "B", "B", "B", "B", "B", "B", "B", "B", "B", "B", "Mo", "Mo", "Mo", "Mo", "Mo", "Mo", "Mo", "Mo", "Mo", "Si", "Si", "Si", "Si", "Si", "Si", "Si", "Si", "Si", "Si", "Si", "Si", "Si", "Si", "Si", "Si", "Si", "Si", "Si", "Si", "Si", "Si", "Si", "Si", "Si", "Si", "Si", "Si", "Si", "Si", "Si", "Si", "Si", "Si", "Si", "Si", "Si", "Si", "Si", "Si", "Si", "Si", "Si", "Si", "Si", "Si", "Si", "Si", "Si", "Si", "Si", "Si", "Si", "Si", "Si", "Si", "Si", "Si", "Si", "Si", "Si", "Si", "Si", "Si", "Si", "Si", "Si", "Si", "Si", "Si", "Si", "Si", "Si", "Si", "Si", "Si", "Si", "Si", "Si", "Si", "Si", "Si", "Si", "Si", "Si", "Si", "Si", "Si", "Si", "Si", "Si", "Si", "Si", "Si", "Si", "Si", "Si", "Si", "Si", "Si", "Si", "Si", "Si", "Si", "Si", "Si", "Si", "Si", "Mo", "Mo", "Mo", "Mo", "Mo", "Mo", "Mo", "Mo", "Mo", "B", "B", "B", "B", "B", "B", "B", "B", "B", "B", "B", "B", "B", "B", "B", "B", "B", "B", "Mo", "Mo", "Mo", "Mo", "Mo", "Mo", "Mo", "Mo", "Mo", "Mo", "Mo", "Mo", "Mo", "Mo", "Mo", "Mo", "Mo", "Mo", "B", "B", "B", "B", "B", "B", "B", "B", "B", "B", "B", "B", "B", "B", "B", "B", "B", "B", "Mo", "Mo", "Mo", "Mo", "Mo", "Mo", "Mo", "Mo", "Mo"], "cartesian_positions_angstrom": [[-7.3, 7.187, -16.159], [-4.332, 6.594, -16.155], [-4.751, 3.564, -16.146], [1.649, 5.414, -16.144], [-6.878, 10.225, -16.142], [-1.327, 5.983, -16.141], [1.233, 2.384, -16.125], [-7.751, 4.17, -16.108], [-1.748, 2.981, -16.107], [-6.041, 5.358, -15.413], [-8.592, 9.036, -15.402], [-3.464, 1.773, -15.4], [-3.047, 4.762, -15.399], [-2.623, 7.814, -15.386], [-9.032, 5.984, -15.376], [-0.462, 1.181, -15.378], [-5.606, 8.402, -15.369], [-0.041, 4.192, -15.35], [-7.108, 8.704, -14.447], [-1.128, 7.498, -14.441], [-4.56, 5.062, -14.44], [-7.549, 5.672, -14.421], [1.471, 3.918, -14.413], [-1.947, 1.484, -14.405], [-10.509, 6.291, -14.384], [-1.546, 4.466, -14.381], [-4.107, 8.103, -14.38], [-2.82, 6.264, -13.699], [-8.804, 7.524, -13.666], [3.158, 5.13, -13.668], [-5.806, 6.844, -13.646], [0.168, 5.733, -13.59], [-3.294, 3.244, -13.569], [-9.246, 4.413, -13.552], [-0.218, 2.72, -13.542], [-6.237, 3.864, -13.516], [-7.615, 5.89, -12.257], [-1.768, 4.525, -12.164], [-1.897, 1.46, -12.1], [-4.428, 5.141, -12.093], [-1.315, 7.493, -12.064], [-7.747, 9.527, -11.512], [-5.825, 8.128, -11.487], [0.418, 4.438, -11.462], [1.814, 2.581, -11.436], [-7.574, 3.747, -11.345], [-3.86, 5.546, -9.777], [-1.85, 6.857, -9.773], [-1.899, 1.327, -9.686], [-7.661, 5.46, -9.611], [-7.738, 10.799, -9.524], [-9.675, 6.709, -9.52], [-5.773, 6.868, -9.505], [0.023, 5.481, -9.431], [-3.834, 4.135, -7.835], [-5.742, 2.747, -7.797], [-1.925, 2.754, -7.788], [-7.67, 4.089, -7.676], [-9.619, 8.113, -7.634], [-7.718, 9.487, -7.611], [-5.764, 8.2, -7.607], [0.015, 4.048, -7.616], [-5.744, 6.788, -5.745], [-1.915, 6.83, -5.822], [-9.618, 6.767, -5.731], [-1.94, 1.393, -5.815], [-7.674, 5.442, -5.757], [-3.824, 5.43, -5.822], [-11.568, 5.454, -5.743], [-0.005, 5.456, -5.746], [-7.693, 4.08, -3.846], [-3.846, 4.08, -3.846], [-7.693, 9.519, -3.846], [0.0, 4.08, -3.846], [-5.77, 8.159, -3.846], [-5.77, 2.72, -3.846], [-9.616, 8.159, -3.846], [-1.923, 2.72, -3.846], [-5.77, 6.8, -1.923], [-1.923, 6.8, -1.923], [-9.616, 6.8, -1.923], [-1.923, 1.36, -1.923], [-7.693, 5.44, -1.923], [-3.846, 5.44, -1.923], [-11.539, 5.44, -1.923], [0.0, 5.44, -1.923], [-7.693, 4.08, 0.0], [-3.846, 4.08, 0.0], [-7.693, 9.519, 0.0], [0.0, 4.08, 0.0], [-5.77, 8.159, 0.0], [-5.77, 2.72, 0.0], [-9.616, 8.159, 0.0], [-1.923, 2.72, 0.0], [-5.77, 6.8, 1.923], [-1.923, 6.8, 1.923], [-9.616, 6.8, 1.923], [-1.923, 1.36, 1.923], [-7.693, 5.44, 1.923], [-3.846, 5.44, 1.923], [-11.539, 5.44, 1.923], [0.0, 5.44, 1.923], [-7.693, 4.08, 3.846], [-3.846, 4.08, 3.846], [-7.693, 9.519, 3.846], [0.0, 4.08, 3.846], [-5.77, 8.159, 3.846], [-5.77, 2.72, 3.846], [-9.616, 8.159, 3.846], [-1.923, 2.72, 3.846], [-5.786, 6.808, 5.772], [-1.919, 6.779, 5.745], [-9.621, 6.811, 5.819], [-1.918, 1.352, 5.753], [-7.704, 5.444, 5.755], [-3.862, 5.452, 5.749], [-11.54, 5.425, 5.82], [0.009, 5.429, 5.772], [-7.68, 4.054, 7.643], [-1.946, 2.738, 7.643], [-3.873, 4.09, 7.655], [-1.914, 8.131, 7.655], [0.002, 4.052, 7.688], [-5.783, 8.181, 7.691], [-9.612, 8.14, 7.806], [-7.707, 9.533, 7.807], [-7.69, 5.454, 9.506], [-1.94, 1.34, 9.508], [-1.935, 6.753, 9.558], [-3.868, 5.45, 9.566], [0.008, 5.391, 9.642], [-5.79, 6.837, 9.643], [-9.596, 6.79, 9.783], [3.811, 5.442, 9.786], [-5.861, 8.632, 11.349], [0.086, 3.6, 11.351], [-1.968, 8.098, 11.471], [-3.848, 4.095, 11.483], [-7.599, 4.234, 11.499], [-2.026, 2.558, 11.502], [-9.056, 7.272, 12.102], [3.284, 4.958, 12.104], [-5.786, 6.49, 12.271], [0.017, 5.742, 12.271], [-7.177, 8.525, 13.527], [1.407, 3.71, 13.528], [-4.145, 7.988, 13.554], [-1.619, 4.248, 13.562], [-7.597, 5.552, 13.655], [-2.018, 1.243, 13.657], [-1.188, 7.333, 13.721], [-10.577, 6.117, 13.729], [-4.576, 4.909, 13.729], [-5.461, 9.742, 14.392], [-0.309, 2.491, 14.394], [-2.884, 6.12, 14.422], [-5.857, 6.74, 14.439], [0.086, 5.496, 14.441], [-8.856, 7.346, 14.447], [3.085, 4.888, 14.448], [-6.295, 3.724, 14.466], [-3.32, 3.073, 14.468], [-7.804, 4.011, 15.383], [-1.81, 2.787, 15.384], [-6.946, 10.029, 15.396], [1.178, 2.208, 15.396], [-1.397, 5.805, 15.412], [-4.371, 6.439, 15.414], [-7.37, 7.053, 15.42], [1.601, 5.186, 15.423], [-4.807, 3.4, 15.451], [-5.66, 8.245, 16.124], [-0.109, 3.995, 16.125], [-2.682, 7.641, 16.171], [-9.076, 5.818, 16.169], [-0.538, 0.982, 16.17], [-3.084, 4.602, 16.172], [-8.654, 8.838, 16.176], [-6.108, 5.233, 16.178], [0.34, 7.008, 16.18], [-6.939, 10.047, 17.984], [-7.37, 7.029, 17.986], [-7.8, 4.005, 17.986], [1.604, 5.207, 17.986], [1.173, 2.187, 17.983], [-1.384, 5.816, 17.987], [-1.813, 2.793, 17.987], [-4.38, 6.423, 17.987], [-4.806, 3.4, 17.986], [-0.535, 0.976, 18.72], [-8.654, 8.835, 18.714], [-9.081, 5.818, 18.721], [0.322, 7.025, 18.722], [-0.107, 4.001, 18.718], [-2.67, 7.629, 18.722], [-3.098, 4.609, 18.722], [-5.661, 8.234, 18.718], [-6.09, 5.213, 18.721], [3.099, 4.903, 19.737], [-8.868, 7.326, 19.741], [-5.446, 9.744, 19.741], [0.108, 5.512, 19.741], [-0.321, 2.489, 19.742], [-2.883, 6.119, 19.742], [-3.312, 3.097, 19.742], [-5.874, 6.723, 19.743], [-6.303, 3.702, 19.742], [-10.58, 6.114, 20.471], [-7.155, 8.533, 20.472], [-7.584, 5.516, 20.474], [-2.029, 1.281, 20.472], [1.388, 3.694, 20.471], [-1.174, 7.328, 20.477], [-1.601, 4.305, 20.475], [-4.164, 7.932, 20.475], [-4.593, 4.914, 20.476]]}, "structure_relaxed_in_r2scan": {"lattice_angstrom": [[3.846, 5.44, 0.0], [-11.539, 5.44, 0.0], [-4.097, 3.783, 38.47]], "species": ["Mo", "Mo", "Mo", "Mo", "Mo", "Mo", "Mo", "Mo", "Mo", "B", "B", "B", "B", "B", "B", "B", "B", "B", "B", "B", "B", "B", "B", "B", "B", "B", "B", "Mo", "Mo", "Mo", "Mo", "Mo", "Mo", "Mo", "Mo", "Mo", "Si", "Si", "Si", "Si", "Si", "Si", "Si", "Si", "Si", "Si", "Si", "Si", "Si", "Si", "Si", "Si", "Si", "Si", "Si", "Si", "Si", "Si", "Si", "Si", "Si", "Si", "Si", "Si", "Si", "Si", "Si", "Si", "Si", "Si", "Si", "Si", "Si", "Si", "Si", "Si", "Si", "Si", "Si", "Si", "Si", "Si", "Si", "Si", "Si", "Si", "Si", "Si", "Si", "Si", "Si", "Si", "Si", "Si", "Si", "Si", "Si", "Si", "Si", "Si", "Si", "Si", "Si", "Si", "Si", "Si", "Si", "Si", "Si", "Si", "Si", "Si", "Si", "Si", "Si", "Si", "Si", "Si", "Si", "Si", "Si", "Si", "Si", "Si", "Si", "Si", "Si", "Si", "Si", "Si", "Si", "Si", "Si", "Si", "Si", "Si", "Si", "Si", "Si", "Si", "Si", "Si", "Si", "Si", "Mo", "Mo", "Mo", "Mo", "Mo", "Mo", "Mo", "Mo", "Mo", "B", "B", "B", "B", "B", "B", "B", "B", "B", "B", "B", "B", "B", "B", "B", "B", "B", "B", "Mo", "Mo", "Mo", "Mo", "Mo", "Mo", "Mo", "Mo", "Mo", "Mo", "Mo", "Mo", "Mo", "Mo", "Mo", "Mo", "Mo", "Mo", "B", "B", "B", "B", "B", "B", "B", "B", "B", "B", "B", "B", "B", "B", "B", "B", "B", "B", "Mo", "Mo", "Mo", "Mo", "Mo", "Mo", "Mo", "Mo", "Mo"], "cartesian_positions_angstrom": [[-7.321, 7.157, -16.194], [-4.351, 6.57, -16.175], [-4.771, 3.535, -16.192], [1.625, 5.38, -16.179], [-6.896, 10.186, -16.182], [-1.341, 5.953, -16.164], [1.206, 2.344, -16.171], [-7.77, 4.14, -16.149], [-1.776, 2.951, -16.144], [-6.061, 5.339, -15.426], [-8.612, 9.006, -15.435], [-3.485, 1.736, -15.416], [-3.069, 4.741, -15.408], [-2.639, 7.788, -15.39], [-9.058, 5.948, -15.4], [-0.482, 1.14, -15.391], [-5.629, 8.369, -15.375], [-0.061, 4.162, -15.37], [-7.134, 8.678, -14.446], [-1.15, 7.463, -14.44], [-4.592, 5.048, -14.449], [-7.563, 5.646, -14.441], [1.448, 3.879, -14.432], [-1.964, 1.443, -14.428], [-10.538, 6.248, -14.412], [-1.569, 4.442, -14.393], [-4.125, 8.078, -14.389], [-2.843, 6.24, -13.697], [-8.85, 7.478, -13.75], [3.146, 5.081, -13.71], [-5.827, 6.84, -13.651], [0.161, 5.676, -13.622], [-3.325, 3.218, -13.61], [-9.264, 4.399, -13.623], [-0.247, 2.684, -13.604], [-6.255, 3.844, -13.544], [-7.676, 5.906, -12.26], [-1.868, 4.454, -12.083], [-1.916, 1.438, -12.108], [-4.449, 5.089, -12.082], [-1.321, 7.482, -12.056], [-7.728, 9.588, -11.461], [-5.866, 8.115, -11.466], [0.334, 4.39, -11.45], [1.907, 2.633, -11.453], [-7.585, 3.769, -11.337], [-3.843, 5.519, -9.779], [-1.83, 6.846, -9.754], [-1.888, 1.341, -9.672], [-7.654, 5.452, -9.587], [-7.696, 10.848, -9.506], [-9.637, 6.757, -9.53], [-5.754, 6.868, -9.496], [0.049, 5.467, -9.421], [-3.824, 4.139, -7.815], [-5.727, 2.745, -7.784], [-1.92, 2.76, -7.778], [-7.655, 4.086, -7.665], [-9.593, 8.133, -7.635], [-7.694, 9.512, -7.609], [-5.754, 8.202, -7.602], [0.025, 4.041, -7.606], [-5.74, 6.79, -5.74], [-1.908, 6.83, -5.817], [-9.61, 6.778, -5.737], [-1.936, 1.397, -5.814], [-7.67, 5.445, -5.753], [-3.818, 5.433, -5.814], [-11.559, 5.463, -5.738], [0.002, 5.455, -5.745], [-7.693, 4.08, -3.846], [-3.846, 4.08, -3.846], [-7.693, 9.519, -3.846], [0.0, 4.08, -3.846], [-5.77, 8.159, -3.846], [-5.77, 2.72, -3.846], [-9.616, 8.159, -3.846], [-1.923, 2.72, -3.846], [-5.77, 6.8, -1.923], [-1.923, 6.8, -1.923], [-9.616, 6.8, -1.923], [-1.923, 1.36, -1.923], [-7.693, 5.44, -1.923], [-3.846, 5.44, -1.923], [-11.539, 5.44, -1.923], [0.0, 5.44, -1.923], [-7.693, 4.08, 0.0], [-3.846, 4.08, 0.0], [-7.693, 9.519, 0.0], [0.0, 4.08, 0.0], [-5.77, 8.159, 0.0], [-5.77, 2.72, 0.0], [-9.616, 8.159, 0.0], [-1.923, 2.72, 0.0], [-5.77, 6.8, 1.923], [-1.923, 6.8, 1.923], [-9.616, 6.8, 1.923], [-1.923, 1.36, 1.923], [-7.693, 5.44, 1.923], [-3.846, 5.44, 1.923], [-11.539, 5.44, 1.923], [0.0, 5.44, 1.923], [-7.693, 4.08, 3.846], [-3.846, 4.08, 3.846], [-7.693, 9.519, 3.846], [0.0, 4.08, 3.846], [-5.77, 8.159, 3.846], [-5.77, 2.72, 3.846], [-9.616, 8.159, 3.846], [-1.923, 2.72, 3.846], [-5.784, 6.807, 5.766], [-1.916, 6.783, 5.745], [-9.619, 6.812, 5.812], [-1.917, 1.354, 5.749], [-7.702, 5.444, 5.749], [-3.858, 5.454, 5.745], [-11.538, 5.428, 5.812], [0.011, 5.432, 5.766], [-7.676, 4.048, 7.63], [-1.944, 2.751, 7.63], [-3.87, 4.099, 7.649], [-1.907, 8.134, 7.651], [0.013, 4.055, 7.679], [-5.787, 8.184, 7.678], [-9.605, 8.14, 7.789], [-7.707, 9.54, 7.79], [-7.684, 5.43, 9.498], [-1.938, 1.369, 9.499], [-1.927, 6.772, 9.559], [-3.854, 5.457, 9.559], [0.013, 5.399, 9.615], [-5.788, 6.839, 9.612], [-9.582, 6.793, 9.769], [3.808, 5.447, 9.77], [-5.896, 8.604, 11.332], [0.121, 3.632, 11.332], [-1.938, 8.108, 11.471], [-3.85, 4.12, 11.472], [-7.597, 4.222, 11.483], [-2.026, 2.578, 11.484], [-9.072, 7.255, 12.094], [3.3, 4.984, 12.095], [-5.746, 6.457, 12.26], [-0.021, 5.779, 12.261], [-7.186, 8.526, 13.552], [1.416, 3.711, 13.553], [-4.153, 7.978, 13.619], [-1.613, 4.26, 13.623], [-7.6, 5.532, 13.658], [-2.014, 1.266, 13.659], [-1.196, 7.336, 13.769], [-10.578, 6.119, 13.751], [-4.571, 4.902, 13.771], [-5.467, 9.744, 14.407], [-0.302, 2.493, 14.408], [-2.883, 6.118, 14.442], [-5.862, 6.734, 14.45], [0.094, 5.505, 14.452], [-8.851, 7.344, 14.461], [3.081, 4.895, 14.462], [-6.295, 3.722, 14.47], [-3.319, 3.078, 14.47], [-7.804, 4.01, 15.386], [-1.812, 2.788, 15.389], [-6.952, 10.022, 15.414], [1.182, 2.216, 15.416], [-1.399, 5.806, 15.414], [-4.368, 6.431, 15.414], [-7.372, 7.043, 15.432], [1.603, 5.195, 15.434], [-4.807, 3.4, 15.485], [-5.662, 8.242, 16.158], [-0.106, 3.995, 16.158], [-2.686, 7.636, 16.207], [-9.077, 5.813, 16.191], [-0.537, 0.985, 16.192], [-3.08, 4.6, 16.208], [-8.654, 8.84, 16.229], [-6.115, 5.233, 16.21], [0.342, 7.006, 16.211], [-6.941, 10.048, 18.002], [-7.374, 7.029, 17.999], [-7.804, 4.008, 17.996], [1.604, 5.203, 17.999], [1.175, 2.182, 17.999], [-1.388, 5.818, 17.999], [-1.813, 2.791, 18.001], [-4.382, 6.42, 18.001], [-4.808, 3.401, 18.0], [-0.532, 0.977, 18.733], [-8.655, 8.838, 18.737], [-9.08, 5.817, 18.734], [0.324, 7.025, 18.738], [-0.105, 3.998, 18.729], [-2.671, 7.631, 18.735], [-3.098, 4.608, 18.736], [-5.667, 8.236, 18.73], [-6.094, 5.215, 18.736], [3.098, 4.907, 19.76], [-8.867, 7.326, 19.759], [-5.45, 9.745, 19.762], [0.108, 5.512, 19.755], [-0.317, 2.491, 19.762], [-2.888, 6.122, 19.758], [-3.314, 3.098, 19.758], [-5.877, 6.728, 19.764], [-6.306, 3.704, 19.756], [-10.577, 6.116, 20.496], [-7.16, 8.535, 20.499], [-7.586, 5.518, 20.497], [-2.028, 1.28, 20.493], [1.39, 3.702, 20.496], [-1.18, 7.328, 20.493], [-1.605, 4.312, 20.487], [-4.169, 7.933, 20.487], [-4.596, 4.915, 20.498]]}}], "run_times": ["structure search with the learned potential PET-MAD, 4 runs (199 to 216 atoms): 750 to 1,834 s each on 16 vCPUs (AMD EPYC, Intel Xeon).", "r²SCAN relaxation in our DFT code, 2 runs (214 to 216 atoms): 309 to 398 s each on 16 vCPUs (AMD EPYC, Intel Xeon).", "r²SCAN single point in our DFT code (214 atoms): 1,563 s on 16 vCPUs (AMD EPYC).", "r²SCAN single point in our DFT code (216 atoms): 174 s on 16 vCPUs (AMD EPYC)."]}